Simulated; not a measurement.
{"formula": "SrBe2N2", "space_group": "I4/mcm", "property": "electronic permittivity and Born charges", "method": {"name": "HSE06 perturbation theory, with the ions held, on the structure from r²SCAN", "program": "dft", "known_error": "In our tests of HSE06 on 19 crystals without moments, the electronic permittivity was typically 2% from the measured one, and at worst 35% too low."}, "notes": ["The indices and the reflectance, at normal incidence, hold well below the gap and above the vibrations, and the polarisability is by Clausius and Mossotti's relation. A single permittivity is a mean over directions, and the single index and the reflectance follow from the mean electronic permittivity. The principal indices are listed lowest first, and the birefringence is their spread.", "Tensors have x along a and y in the plane of a and b, and a Born tensor is that of the atom at its site's listed position, with a row for each direction of the field.", "The structure's stability wasn't tested in HSE06.", "The remaining notes are on the crystal's structure and ground state.", "The gap in r²SCAN is typically 20 to 30% too narrow, by our tests."], "structure": {"cell": {"a": 5.598, "c": 7.564}, "sites": [["Sr", "4a", 0, 0, 0.25], ["Be", "8h", 0.127, 0.627, 0], ["N", "8h", 0.3321, 0.8321, 0]], "relaxed_in": "r²SCAN", "starting_structure": "a measured one from the Crystallography Open Database"}, "values": {"electronic_permittivity": 4.49, "refractive_index": 2.12, "principal_refractive_indices": [2.113, 2.113, 2.128], "birefringence": 0.015, "reflectance_below_the_gap": 0.129, "electronic_polarisability_Å3_per_formula_unit": 7.6, "electronic_permittivity_tensor": [[4.47, 0, 0], [0, 4.47, 0], [0, 0, 4.53]], "born_charges_e": [{"site": "Sr", "mean": 2.34, "tensor": [[2.06, 0, 0], [0, 2.06, 0], [0, 0, 2.91]]}, {"site": "Be", "mean": 1.49, "tensor": [[2.01, 0.15, 0], [0.15, 2.01, 0], [0, 0, 0.46]]}, {"site": "N", "mean": -2.66, "tensor": [[-3.04, -0.41, 0], [-0.41, -3.04, 0], [0, 0, -1.91]]}]}, "ground_state": {"method": "r²SCAN", "program": "dft", "energy_above_hull_meV_per_atom": 0, "magnetic_order": "none"}, "run_times": {"this_property": ["HSE06 single point (10 atoms, 75 k-points): 10 s on 16 vCPUs (AMD EPYC).", "HSE06 DFPT permittivity and Born charges with their ground state (10 atoms, 75 k-points, 6×6×6 k-mesh for the field's response in a reduced basis, 1,024-point k-mesh for the sum of the electric susceptibility, 3×3×3 k-mesh for the exact exchange in that response): 9.7 min on 32 vCPUs (AMD EPYC).", "Together these used 5.2 vCPU-hours."]}}